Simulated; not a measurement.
{"material": "amorphous Sb₆₀Te₄₀", "family": "selector and phase-change alloys", "design": {"base": "Te", "second": "Sb", "second_percent": 60, "third": null, "third_percent": 0, "fourth": null, "fourth_percent": 0}, "nominal_atomic_percent": {"Sb": 60.0, "Te": 40.0}, "method": "One cell of this glass, which learned potentials quenched from the melt and DFT then relaxed. One cell's values scatter about the glass's. The melts were cooled under a load, which was chosen to bring six trial glasses near their measured densities. So fast a quench leaves more disorder than a real glass has, and the composition may really crystallise or unmix. VASP then calculated the cells in r²SCAN+rVV10 at one k-point, without spin. A learned potential proposes how the ions follow a strain or a field, and directions in which it slides are pinned. That can leave one cell's modulus a fifth too high. The moduli are Voigt's averages, an upper bound. Neighbours are counted within 0.4 Å of the sum of their covalent radii but not across four-membered rings, and their means are over the atoms. The mean bond length averages each kind of bond's median. The formation energy is from the elements' crystals and molecules, with no correction. The electrons' responses are plain r²SCAN's. The spectrum is of independent electrons on a finer mesh, with the empty bands raised by HSE06's shift. Tauc's line is fitted where α is 100,000 to 400,000 per cm. The index is at 1550 nm, from that spectrum alone. The index leaves out the defects' absorption, below the Tauc gap or under 0.25 eV in r²SCAN. A nearly gapless cell's index can be a fifth from the others'.", "check_against_measurements": {"summary": "Against measurements on chalcogenide films and glasses, this method's mean error, and its root-mean-square error in a change, were: density 3% low and 4% (32 cases, and 1 with no value); Young's modulus 14% low and 20% (32 cases); index 7% high and 11% (18 cases); dielectric constant κ 4% high and 24% (8 cases, and 2 with no value); Tauc gap 22% low and 29% (27 cases). Over amorphous materials of all sorts, they were 1% high and 2% for 50 bond lengths, and 1% high and 13% for 53 coordination numbers. Between like materials the Tauc gap did no better than predicting no change. There were too few cases to judge dielectric constant κ. No formation energy or thermal conductivity was compared.", "properties": {"density": {"bar": "met", "least_change_taken_as_resolved": "10%"}, "Young's modulus": {"bar": "missed, with an error in a change of 20%, against a bar of 13% and 44% for predicting no change", "least_change_taken_as_resolved": "22%"}, "refractive index": {"bar": "missed, with an error in a change of 11%, against a bar of 3.5% and 22% for predicting no change", "least_change_taken_as_resolved": "13%"}, "mean bond length": {"bar": "missed, with an error in a change of 2.7% among films, against a bar of 2% and 22% for predicting no change", "least_change_taken_as_resolved": "4%"}, "mean coordination number": {"bar": "missed, with an error in a change of 13% (15% among films), against a bar of 10% and 69% for predicting no change", "least_change_taken_as_resolved": "17%"}}, "failed": {"Tauc gap, between like materials": "an error in a change of 29%, against a bar of 9% and 24% for predicting no change"}}, "atoms_in_the_cell": {"Sb": 60, "Te": 40}, "density_g_per_cm3": 5.907, "youngs_modulus_gpa": 22.432, "mean_coordination": 2.78, "mean_bond_length_angstrom": 2.891, "formation_energy_ev_per_atom": 0.052, "refractive_index": 5.408, "tauc_gap_ev": 0.568, "bulk_modulus_gpa": 18.831, "shear_modulus_gpa": 8.618, "hse06_gap_between_levels_at_gamma_ev": 0.655, "failures": ["It gave no response to a field. Its Born charges missed their sum rule by over 0.1 e an atom, as a stalled run's can, and it is left out."], "structure_from_the_learned_potential": {"cubic_cell_side_angstrom": 14.827, "positions_angstrom": {"Sb": [[14.397, 12.133, 12.772], [0.528, 10.222, 4.925], [8.797, 3.814, 8.65], [12.035, 14.306, 5.13], [5.827, 2.518, 11.245], [6.463, 14.749, 13.855], [2.111, 7.217, 4.593], [6.052, 3.004, 8.382], [7.57, 10.485, 9.165], [3.639, 11.16, 4.616], [6.073, 12.278, 7.445], [9.697, 10.113, 7.262], [8.401, 8.302, 4.607], [4.466, 14.476, 5.067], [1.023, 12.93, 2.039], [7.422, 0.23, 10.265], [9.574, 6.093, 3.103], [9.191, 10.012, 2.281], [4.285, 4.827, 13.182], [9.973, 12.855, 1.955], [3.269, 12.952, 13.703], [3.365, 6.629, 0.464], [8.752, 3.945, 11.616], [0.115, 8.313, 11.666], [8.566, 3.616, 0.03], [10.856, 7.838, 8.617], [12.416, 10.25, 4.885], [9.773, 2.651, 5.783], [3.23, 1.848, 6.451], [9.882, 1.313, 11.303], [0.485, 14.328, 14.372], [11.302, 5.357, 11.528], [0.661, 4.597, 11.64], [14.726, 1.738, 8.624], [14.673, 6.766, 2.858], [7.947, 2.023, 2.507], [11.7, 6.713, 14.078], [0.904, 8.676, 7.33], [2.259, 10.212, 13.419], [8.927, 9.274, 14.305], [1.569, 4.676, 1.667], [8.33, 14.126, 7.429], [8.749, 6.369, 7.268], [5.508, 5.498, 2.163], [13.558, 4.286, 3.895], [0.482, 1.359, 5.713], [7.279, 12.592, 12.086], [13.774, 2.955, 14.82], [2.077, 3.402, 9.409], [0.311, 14.482, 10.575], [3.616, 8.911, 2.702], [3.151, 1.349, 11.113], [4.602, 12.649, 11.115], [12.743, 10.663, 14.65], [1.684, 12.415, 8.926], [3.942, 12.661, 1.707], [4.029, 0.632, 2.395], [4.703, 8.59, 13.109], [0.708, 12.886, 6.234], [6.309, 7.524, 8.347]], "Te": [[12.559, 13.62, 11.247], [9.598, 12.846, 4.988], [3.353, 4.521, 3.92], [2.376, 2.803, 13.668], [1.071, 9.994, 1.213], [9.234, 7.87, 11.289], [14.494, 10.289, 9.346], [6.399, 10.559, 14.397], [4.682, 5.365, 7.65], [12.923, 12.415, 7.128], [1.24, 1.132, 2.738], [6.914, 13.627, 1.596], [11.284, 5.109, 5.522], [11.609, 8.581, 2.428], [12.726, 0.408, 0.55], [9.251, 0.722, 14.042], [5.751, 2.999, 0.403], [3.716, 14.771, 8.483], [12.799, 12.378, 2.582], [7.915, 6.597, 0.522], [11.372, 0.998, 7.546], [12.226, 9.253, 12.084], [14.151, 6.228, 9.678], [2.92, 6.56, 11.226], [4.09, 9.944, 10.622], [3.608, 9.91, 7.199], [0.488, 4.27, 6.061], [12.993, 2.938, 12.091], [10.004, 11.984, 9.387], [7.534, 4.302, 4.207], [6.722, 6.685, 11.022], [12.627, 3.64, 8.773], [6.533, 11.381, 4.773], [14.528, 6.543, 14.063], [11.577, 4.395, 1.022], [12.854, 7.765, 6.388], [10.73, 1.642, 3.241], [10.312, 11.991, 13.895], [6.908, 1.017, 5.534], [5.697, 7.554, 4.405]]}}, "structure_relaxed_by_dft": {"cubic_cell_side_angstrom": 15.166, "positions_angstrom": {"Sb": [[14.729, 12.455, 13.117], [0.419, 10.421, 5.056], [8.836, 3.969, 8.603], [12.345, 14.627, 5.249], [5.99, 2.628, 11.404], [6.705, 0.28, 14.181], [2.368, 7.017, 4.768], [6.04, 3.218, 8.566], [7.775, 10.771, 9.328], [3.785, 11.085, 4.816], [6.258, 12.524, 7.557], [10.203, 10.445, 7.813], [8.592, 8.397, 5.173], [4.61, 14.695, 4.845], [0.973, 13.641, 2.179], [7.452, 0.267, 10.435], [9.835, 6.329, 3.476], [9.461, 10.2, 2.596], [4.289, 5.079, 13.3], [10.224, 12.977, 2.157], [3.048, 13.12, 14.079], [3.34, 6.806, 0.224], [9.053, 3.972, 11.481], [0.208, 8.404, 11.984], [8.852, 4.205, 15.114], [10.963, 7.986, 9.229], [12.639, 10.392, 5.216], [9.893, 2.744, 5.653], [3.387, 1.684, 6.257], [10.049, 1.228, 11.318], [0.266, 14.734, 14.728], [11.765, 5.267, 11.335], [0.675, 4.631, 11.762], [0.277, 1.184, 8.613], [15.155, 6.999, 3.045], [8.313, 2.472, 2.263], [11.861, 6.854, 13.836], [0.732, 8.712, 7.391], [2.404, 10.293, 14.083], [9.181, 9.682, 14.907], [1.404, 4.993, 1.434], [8.382, 14.473, 7.329], [8.818, 6.713, 7.7], [5.474, 5.801, 2.038], [13.778, 4.512, 3.969], [0.636, 1.221, 5.475], [7.349, 13.274, 12.433], [13.847, 3.002, 15.041], [1.979, 3.328, 9.494], [0.533, 14.375, 10.693], [4.081, 8.768, 3.121], [3.319, 1.437, 11.216], [4.605, 13.011, 11.634], [13.004, 10.696, 14.677], [1.832, 12.303, 9.001], [3.769, 13.005, 1.701], [4.483, 0.604, 2.17], [5.005, 9.056, 13.663], [0.748, 12.982, 6.367], [6.346, 7.794, 8.792]], "Te": [[13.002, 13.883, 11.396], [9.94, 13.075, 5.309], [3.332, 4.543, 3.635], [2.5, 2.925, 13.736], [1.611, 10.065, 1.614], [9.292, 8.381, 11.784], [14.9, 10.426, 9.429], [6.617, 10.925, 15.064], [4.586, 5.616, 8.429], [13.289, 12.823, 7.308], [1.384, 1.28, 2.612], [7.078, 14.412, 1.59], [11.583, 5.085, 5.872], [11.901, 8.808, 2.735], [12.82, 0.425, 0.333], [9.467, 1.052, 14.133], [5.898, 3.497, 0.405], [3.529, 15.108, 8.469], [12.903, 12.672, 2.937], [8.241, 6.967, 0.981], [11.241, 1.022, 7.772], [12.435, 9.471, 12.175], [14.458, 6.525, 10.024], [2.718, 6.767, 11.489], [4.565, 10.265, 11.093], [3.578, 9.959, 7.38], [0.528, 4.052, 5.935], [13.19, 2.927, 12.238], [10.115, 12.342, 9.891], [7.652, 4.495, 4.18], [7.036, 6.765, 11.362], [13.118, 2.817, 8.744], [6.654, 11.459, 4.973], [14.67, 6.757, 14.315], [11.794, 4.697, 0.802], [13.015, 7.952, 6.787], [11.04, 1.732, 3.264], [10.71, 12.336, 14.416], [6.983, 0.953, 5.503], [5.962, 7.484, 5.284]]}}, "run_times": ["melt and quench on a learned NEP in LAMMPS, and an anneal on PET-MAD-S 1.6, 6 runs (100 atoms): 1,214 to 1,377 s each on 4 vCPUs (AMD EPYC).", "r²SCAN+rVV10 relaxation in VASP, 6 runs (100 atoms): 715 to 1,562 s each on 16 vCPUs (AMD EPYC, Intel Xeon).", "r²SCAN response to a field in VASP, with no result, 3 runs: 63 to 84 s each on 16 vCPUs (AMD EPYC, Intel Xeon).", "r²SCAN+rVV10 elastic constants in VASP, 6 runs (100 atoms): 934 to 1,806 s each on 16 vCPUs (AMD EPYC, Intel Xeon).", "HSE06 levels in VASP, 4 runs (100 atoms): 177 to 224 s each on 16 vCPUs (AMD EPYC, Intel Xeon).", "r²SCAN optical spectrum in VASP, 4 runs (100 atoms): 425 to 748 s each on 16 vCPUs (AMD EPYC, Intel Xeon).", "r²SCAN response to a field in VASP (100 atoms): 3,913 s on 16 vCPUs (Intel Xeon)."]}